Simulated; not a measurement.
{"formula": "CuSc6Se5", "space_group": "C2/m", "property": "orbital make-up of the electronic states", "method": {"name": "r²SCAN, with Löwdin's projections of the states", "program": "our DFT code", "known_error": "In our tests on 61 crystals, our DFT code and VASP agreed within 0.05 eV on a centre and 1 point on a share nine times in ten, but another choice of orbitals often changes a share by 10 to 60% of itself, and typically moves a centre by 0.1 eV, or by 0.3 for an early metal's d and 0.7 for a metal's p."}, "notes": ["Our DFT code projects the states on free atoms' orbitals, made orthogonal by Löwdin's method, and our own script averages over energy, so counts and shares are approximate.", "A shell's centre is the mean energy of the middle 80% of its filled states, over all its element's atoms, and its marks are the means around their 10% and 90% points. Its count includes its share of the bonds, so a formally empty shell has one too.", "Energies are from the Fermi level, and states are counted down to −12 eV, or −17 for Sc 3d and Se 4p. A shell may have gaps between its marks, so its centre is a mean and needn't be a level. Weight in a distant band can pull a mark far out, and the centre too.", "Densities of states are of both spins, and are converged to about 5%, except beside narrow peaks and in dips. Those at the Fermi level are averaged over about 0.1 eV, so beside a steep edge they take in its tail.", "The rest of the states lies in shells that aren't named, such as most elements' outer s, or in no orbital, as between the atoms. Most metals' empty p shells aren't projected on, so their neighbours' counts and shares take in part of that weight.", "The d shell of Sc is wide enough to take in part of the neighbours' states, so its weight in the filled states and at the Fermi level can be too high.", "These states are calculated without spin–orbit coupling, which would split Se 4p."], "structure": {"cell": {"a": 6.687, "b": 11.56, "c": 6.679, "beta": 109.44}, "sites": [["Cu", "2a", 0, 0, 0], ["Sc", "4i", 0.2335, 0, 0.7613], ["Sc", "8j", 0.235, 0.1569, 0.236], ["Se", "2d", 0, 0.5, 0.5], ["Se", "4g", 0, 0.3344, 0], ["Se", "4h", 0, 0.1733, 0.5]], "relaxed_in": "r²SCAN", "starting_structure": "a calculated one from the Alexandria database"}, "values": {"filled_shells": {"Cu 3d": {"electrons_per_atom": 9.6, "centre_eV": -3.65, "lower_mark_eV": -4.0, "upper_mark_eV": -3.4}, "Sc 3d": {"electrons_per_atom": 1.9, "centre_eV": -2.73, "lower_mark_eV": -7.7, "upper_mark_eV": -0.4}, "Se 4p": {"electrons_per_atom": 4.8, "centre_eV": -4.88, "lower_mark_eV": -6.3, "upper_mark_eV": -3.6}}, "states_at_the_fermi_level_per_eV_per_atom": 0.28, "mean_states_per_eV_per_atom_in_ranges_from_the_fermi_level": {"−1.5 to 0 eV": 0.39, "−0.3 to 0 eV": 0.29, "0 to 0.3 eV": 0.35, "0 to 1.5 eV": 0.82}, "shares_at_the_fermi_level_percent": {"Sc 3d": 80, "Se 4p": 6, "Cu 3d": 3, "the rest": 11}, "states_at_the_fermi_level_per_eV_per_atom_of_its_element": {"Cu 3d": 0.092, "Sc 3d": 0.45, "Se 4p": 0.041}}, "ground_state": {"method": "r²SCAN", "program": "our DFT code", "energy_above_hull_meV_per_atom": 2, "magnetic_order": "none"}, "notes_on_the_results": {"notes": ["Within 1.5 eV of the Fermi level the density of states, per eV and atom and averaged over about 0.1 eV, is highest (1.66) at the upper end of that range. Unaveraged, it is under 0.002, as in a gap or a very light band, from about −3.03 to −1.13 eV."]}, "run_times": {"this_property": ["Our DFT code, r²SCAN single point with density of states (12 atoms, 294 k-points, 1,584-point k-mesh for the density of states): 54 s on 16 vCPUs (AMD EPYC)."]}}